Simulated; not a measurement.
{"formula": "RhGe4P4", "space_group": "P1", "property": "relaxed structure and formation energy", "method": {"name": "r²SCAN", "program": "dft", "known_error": "On compounds other than oxides and halides in our tests, it missed measured formation enthalpies by 0.06 eV per atom and volumes by 1.6% on average. Its competing phases and elements may have used any of our builds. Put on one zero, their energies agreed within 0.13 meV per atom in nine of ten, but about one magnetic run in fifty ended in another state."}, "notes": ["A learned potential took the relaxation's first steps, and DFT finished it. No distortion of lower symmetry was looked for, except any that an order of spins or orbitals brings, so the crystal may be unstable against one.", "The hull is built from a list of measured and predicted phases of these elements, in the same method. Most of those were relaxed by a learned potential and then loosely by DFT, which in a few left the potential's cell as it was.", "In our tests the cohesive energies of 22 transition metals missed by 0.4 eV per atom on average, and a compound carries its elements' errors in proportion.", "The states at the Fermi level are averaged over about 0.1 eV.", "A label such as Ge1 counts that element's sites, in the structure's order.", "The formation energy is relative to fcc Rh, diamond Ge and black P (measured enthalpies usually start from red P or else from white P, which lies higher).", "Our list of phases has no other structure of this formula, so none was compared."], "structure": {"cell": {"a": 5.126, "b": 5.859, "c": 6.358, "alpha": 84.93, "beta": 68.49, "gamma": 70.4}, "sites": [["Rh", "1a", 0, 0, 0], ["Ge", "1a", 0.2359, 0.3349, 0.4261], ["Ge", "1a", 0.355, 0.5805, 0.8817], ["Ge", "1a", 0.669, 0.7638, 0.2254], ["Ge", "1a", 0.8382, 0.9659, 0.6856], ["P", "1a", 0.1566, 0.0086, 0.3105], ["P", "1a", 0.3286, 0.2146, 0.7624], ["P", "1a", 0.6328, 0.3939, 0.1181], ["P", "1a", 0.7646, 0.6328, 0.5656]], "relaxed_in": "r²SCAN", "before_relaxation": {"source": "a calculated one from the Open Quantum Materials Database", "space_group": "P1", "cell": {"a": 5.158, "b": 5.903, "c": 6.422, "alpha": 84.89, "beta": 68.19, "gamma": 70.41}, "sites": [["Rh", "1a", 0, 0, 0], ["Ge", "1a", 0.2359, 0.3324, 0.4256], ["Ge", "1a", 0.3507, 0.5781, 0.8832], ["Ge", "1a", 0.669, 0.7615, 0.2242], ["Ge", "1a", 0.84, 0.9627, 0.6857], ["P", "1a", 0.1554, 0.0064, 0.3084], ["P", "1a", 0.3284, 0.2113, 0.7623], ["P", "1a", 0.6345, 0.3915, 0.1149], ["P", "1a", 0.7616, 0.6312, 0.5654]]}}, "values": {"formation_energy_eV_per_atom": -0.221, "energy_above_hull_meV_per_atom": 81, "cohesive_energy_eV_per_atom": 4.05, "band_gap_eV": 0.0, "states_at_fermi_level_per_eV_per_atom": 0.35, "unenhanced_sommerfeld_coefficient_mJ_per_K2_per_mol_of_atoms": 0.82, "density_g_per_cm3": 5.14, "volume_Å3_per_atom": 18.58, "magnetic_order": "none", "dimensions_of_bonding": 3, "is_polar": true, "nearest_neighbours_Å": {"Ge–P": 2.31, "Rh–P": 2.4}, "neighbours": {"Rh": "3 P (1 at 2.40, 1 at 2.41 and 1 at 2.43 Å) and 3 Ge (1 at 2.47, 1 at 2.50 and 1 at 2.51 Å)", "Ge1": "4 P (1 at 2.31, 2 at 2.35 and 1 at 2.36 Å) [GeP₄ tetrahedron, angles 101 to 123°]", "Ge2, Ge3 and Ge4": "3 P at 2.35 to 2.41 Å and 1 Rh at 2.47 to 2.51 Å [GeP₃, with angles of 91 to 112°]", "P1, P2 and P3": "3 Ge at 2.31 to 2.41 Å and 1 Rh at 2.40 to 2.43 Å", "P4": "4 Ge (2 at 2.35 and 2 at 2.40 Å)"}, "shortest_distances_of_other_pairs_Å": {"Ge–Ge": 3.25}, "lowest_mixture_of_other_formulas": [{"formula": "RhP3", "space_group": "Im-3", "share_of_atoms": 0.444, "formation_energy_eV_per_atom": -0.667, "structure_is_from": "the Materials Project"}, {"formula": "Ge", "share_of_atoms": 0.333}, {"formula": "GeP", "space_group": "C2/m", "share_of_atoms": 0.222, "formation_energy_eV_per_atom": -0.024, "structure_is_from": "the Materials Project"}], "energy_above_that_mixture_meV_per_atom": 81}, "notes_on_the_results": {"notes": ["Through its 3 P, Rh shares corners with 9 Ge. Through its 4 P, Ge1 shares corners with 3 Rh and 9 Ge (Ge–P–Ge 91 to 124°). Through their 3 P, Ge2 to Ge4 each share corners with 2 Rh and 7 Ge (Ge–P–Ge 91 to 124°).", "No lower state came from starting with parallel or opposed spins."]}, "run_times": {"relaxation_and_ground_state": ["The learned potential PET-MAD, first guess at the structure, which DFT may not use (9 atoms): 15 s on 4 vCPUs (AMD EPYC).", "r²SCAN single point, 3 runs (9 atoms): from 16 s (210 k-points, light settings) to 23 s (72 k-points, spin-polarised) on 4 vCPUs (AMD EPYC), summing to 56 s.", "r²SCAN single point, 10 runs: from 7 s (9 atoms, 240 k-points, light settings) to 24 s (9 atoms, 560 k-points) on 16 vCPUs, summing to 2.3 min.", "r²SCAN relaxation, 2 runs (9 atoms, 5 steps): 19 s (245 k-points) and 34 s (560 k-points) on 16 vCPUs (AMD EPYC).", "r²SCAN single point with band energies (9 atoms, 288 k-points, bands at 751 k-points): 36 s on 16 vCPUs (AMD EPYC).", "Together these used 65 vCPU-minutes."]}}